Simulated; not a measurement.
{"formula": "TlTmTe2", "space_group": "R-3m", "property": "band gap", "method": {"name": "HSE06, without phonons or spin–orbit coupling, but for the values that name the coupling", "program": "our DFT code", "known_error": "In our tests on six semiconductors with 4f electrons in the core, HSE06's gap was narrower than the measured one, mostly an edge of absorption, by 0.35 eV on average and by up to 0.6."}, "notes": ["HSE06's band edges were sought on its k-mesh, at points where the ground state's bands lie at or near their edges, and where its own levels pointed to a narrower gap. So a place that symmetry doesn't fix is usually taken from those bands, and is only rough.", "Real 4f levels can lie within the gap, and absorb light below it.", "Coordinates of k are in the reciprocal axes of the conventional cell.", "The remaining notes are on the crystal's structure and ground state.", "Tm is calculated as trivalent, with its 4f electrons held in the core, so their moment and levels are left out. Its PAW file is pslibrary's, regenerated with an added f projector that was set by agreement with VASP.", "Tm's empty 4f level may really lie below the conduction band, and narrow the gap.", "The ground state's values with spin–orbit coupling are our DFT code's without it, plus the changes that VASP finds in r²SCAN, since our DFT code can't add it with our PAW files that hold 4f electrons in the core."], "caution": "The crystal's structure or ground state is in some doubt; see the notes after the results.", "values": {"band_gap_eV": 0.96, "gap_type": "indirect", "valence_top_at": "zone-boundary point k = (0, 0, 1.5)", "conduction_bottom_at": "near k = (0, 0.45, 1.44)", "least_direct_gap_eV": 2.06, "least_direct_gap_at": "zone-boundary point k = (0, 0, 1.5)", "band_gap_with_spin_orbit_eV": 0.82, "least_direct_gap_with_spin_orbit_eV": 1.83}, "structure": {"cell": {"a": 4.355, "c": 24.28}, "sites": [["Tl", "3a", 0, 0, 0], ["Tm", "3b", 0, 0, 0.5], ["Te", "6c", 0, 0, 0.2373]], "relaxed_in": "r²SCAN+rVV10", "starting_structure": "a calculated one from the Materials Project"}, "ground_state": {"method": "r²SCAN+rVV10", "program": "our DFT code", "energy_above_hull_meV_per_atom": 0, "band_gap_eV": 0.76, "band_gap_with_spin_orbit_eV": 0.62, "magnetic_order_without_4f_moments": "none"}, "notes_on_the_results": {"notes": ["The gap with spin–orbit coupling is HSE06's, less the 0.14 eV that the coupling takes from the gap in VASP's r²SCAN on this structure. That is only an estimate, and may be too wide, since VASP's band edges weren't searched for. The least direct gap with it is estimated in the same way. The coupling can't be added in our DFT code, since our PAW files with 4f electrons in the core are only scalar-relativistic.", "The remaining notes are on the crystal's structure and ground state.", "The ground state's band edges weren't searched for again with spin–orbit coupling, so its gap with that may be too wide."]}, "run_times": {"this_property": ["Our DFT code, HSE06 single point with band energies (4 atoms, 108 k-points, bands at 4 k-points): 43 s on 16 vCPUs (AMD EPYC)."]}}